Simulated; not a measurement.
{"material": "amorphous Mo₅₈N₃₃Ti₉", "nominal_atomic_percent": {"Mo": 58.0, "N": 33.0, "Ti": 9.0}, "how_its_cells_were_made": "The learned potential PET-MAD-S 1.6 cooled 6 melts of about 100 atoms (starting temperature 3100 to 3500 K) at 68 to 77 K/ps, with its pressure corrected to DFT's, to 45% of their starting temperature, and then to 300 K in a few ps. VASP, in r²SCAN at one k-point, without spin, then relaxed each glass's atoms and volume at 0 K. Springs keep nitrogen atoms from pairing while a cell is hot, so a real melt might lose that nitrogen as gas. So fast a quench leaves more disorder than a real glass has, and the composition may really crystallise or unmix.", "cell": "Number 2 of 6. One cell's values scatter about the glass's.", "atoms_in_the_cell": {"Mo": 59, "N": 34, "Ti": 9}, "structure": {"method": "A learned potential's quench, relaxed in r²SCAN by VASP.", "cubic_cell_side_angstrom": 10.86, "positions_angstrom": {"Mo": [[5.9, 4.04, 4.64], [1.5, 4.92, 0.2], [1.87, 1.99, 8.0], [5.26, 6.42, 5.8], [10.43, 6.3, 1.6], [10.13, 1.73, 3.95], [10.84, 4.3, 8.68], [9.83, 8.68, 7.21], [8.28, 0.0, 7.61], [2.73, 0.02, 5.35], [7.95, 4.93, 6.36], [8.28, 8.66, 9.65], [2.41, 0.21, 0.08], [0.92, 8.88, 0.7], [7.49, 2.04, 5.01], [0.21, 7.34, 9.46], [6.11, 9.37, 3.28], [8.54, 4.01, 2.99], [10.47, 10.24, 9.51], [5.69, 10.83, 5.92], [5.47, 6.28, 2.71], [4.89, 1.05, 3.6], [0.17, 0.29, 6.26], [7.93, 0.07, 10.63], [4.03, 7.91, 4.11], [1.44, 2.67, 5.26], [1.95, 1.29, 2.83], [5.96, 7.15, 8.58], [3.54, 2.91, 1.24], [8.77, 6.15, 9.45], [7.2, 8.32, 6.64], [10.3, 0.81, 1.19], [7.71, 3.73, 9.31], [9.49, 3.8, 0.32], [2.92, 5.01, 2.69], [1.78, 9.88, 8.2], [9.73, 3.06, 6.53], [5.31, 0.22, 0.82], [3.71, 8.94, 10.06], [9.86, 7.64, 4.54], [4.2, 2.36, 6.11], [10.61, 4.95, 4.46], [4.29, 8.93, 7.1], [6.06, 10.04, 8.84], [6.6, 2.07, 7.48], [1.23, 2.44, 10.74], [6.03, 8.46, 0.66], [7.42, 6.68, 4.19], [3.2, 9.7, 2.32], [3.18, 7.11, 1.25], [2.92, 7.11, 8.36], [5.87, 2.04, 10.04], [3.99, 0.66, 8.32], [7.78, 6.15, 1.29], [5.18, 5.96, 10.75], [9.8, 1.83, 9.21], [6.31, 3.93, 1.41], [0.54, 10.11, 3.4], [0.58, 3.49, 2.36]], "N": [[1.85, 3.77, 9.11], [1.67, 4.29, 4.02], [6.89, 2.82, 3.19], [3.31, 7.19, 6.17], [7.24, 5.43, 8.19], [10.54, 9.43, 5.31], [4.23, 5.7, 8.82], [9.48, 2.5, 2.01], [7.75, 1.59, 9.19], [2.3, 9.15, 4.13], [10.45, 5.56, 10.51], [0.49, 0.7, 8.19], [7.02, 10.15, 1.5], [3.48, 4.99, 0.55], [8.82, 6.96, 6.3], [9.43, 10.83, 2.97], [5.55, 8.74, 5.4], [4.81, 4.33, 2.83], [9.08, 5.97, 3.18], [9.66, 9.71, 0.37], [7.96, 8.6, 3.95], [0.61, 4.31, 6.44], [2.16, 7.57, 10.38], [5.94, 4.09, 10.27], [6.78, 0.3, 4.13], [0.82, 6.7, 5.05], [4.69, 2.68, 8.23], [3.66, 0.87, 1.73], [0.99, 7.82, 7.71], [9.22, 1.19, 5.81], [4.34, 4.52, 5.89], [10.66, 8.25, 2.48], [3.14, 1.87, 4.42], [7.04, 7.0, 10.42]], "Ti": [[2.43, 5.44, 5.55], [10.67, 6.2, 6.83], [1.45, 7.41, 3.24], [7.69, 1.13, 2.4], [3.71, 3.81, 9.67], [5.44, 4.56, 7.66], [8.63, 10.27, 4.83], [1.63, 8.38, 5.93], [8.79, 9.07, 2.02]]}}, "density": {"method": "The volume that VASP's r²SCAN gave after the learned potential's quench.", "known_error": "Against 31 measured amorphous metals it was 3% high on average, and its root-mean-square error in a change was 9%.", "g_per_cm3": 8.52}, "resistivity": {"method": "Calculated by the Kubo–Greenwood formula, in r²SCAN without spin, by our plane-wave PAW DFT code, at 500 eV on a shifted 3×3×3 mesh. The formula's delta function is broadened to a half-width of 0.1 eV at 1/e of its height. The conductivity is averaged over the axes. The structure is VASP's relaxed one, with no thermal motion, so the temperature enters only by the Fermi function. Spin–orbit coupling, localisation beyond the cell, and a real sample's impurities, voids and surfaces are left out.", "known_error": "It narrowly missed our bar on 93 measured amorphous metals with under 40% of Mn, Fe and Co. It was about 10% low on average, and the root-mean-square error of the logarithm was 26% (32% among films), against 53% for one constant. By a split made afterwards, the 71 that are based on transition metals give 21% against 28%, with 83% of clearly different pairs in the right order, where our bar is 85%. All ten that measure over 300 µΩ cm came out at 0.4 to 0.7 of that. Only one of the 93 held nitrogen, and none was a boride or phosphide of an early transition metal.", "cautions": ["Some of these results are doubtful; see the notes after them."], "at_300_k_microohm_cm": 184.0, "at_other_broadenings_microohm_cm": {"0.05 eV": 201.0, "0.2 eV": 177.0, "0.4 eV": 163.0}, "notes_on_the_results": {"cautions": ["In this cell, Bragg reflections are stronger than in most of our glasses, and such partial order can lower the resistivity.", "In this cell, the program found no broadening at which the conductivity is level at 300 K.", "Among the checked alloys that were calculated at 100 to 200 µΩ cm, one constant did as well as this method (22%), so a small difference from another such alloy may not be real."]}}, "density_of_states": {"method": "Our sums over the same levels, in r²SCAN without spin, by our plane-wave PAW DFT code, each broadened by exp(−x²/s²) with s = 0.15 eV, and counting both spins.", "known_error": "It wasn't checked against measurements. A measured Sommerfeld coefficient is larger than the bare one, by the electrons' coupling to vibrations and spins.", "at_the_fermi_level_per_ev_and_atom": 0.5}, "run_times": ["r²SCAN ground state and Kubo–Greenwood sums in our DFT code (102 atoms): 165 s on 16 vCPUs (AMD EPYC)."]}